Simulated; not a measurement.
{"formula": "Rb2Nb3O5Cl7", "space_group": "C2/c", "property": "relaxed structure and formation energy", "method": {"name": "r²SCAN", "program": "dft", "known_error": "On oxides and halides in our tests, it missed measured formation enthalpies by 0.07 eV per atom and volumes by 1% on average. Its competing phases and elements may have used any of our builds. Put on one zero, their energies agreed within 0.13 meV per atom in nine of ten, but about one magnetic run in fifty ended in another state."}, "notes": ["A learned potential took the relaxation's first steps, and DFT finished it. No distortion of lower symmetry was looked for, except any that an order of spins or orbitals brings, so the crystal may be unstable against one.", "The hull is built from a list of measured and predicted phases of these elements, in the same method. Most of those were relaxed by a learned potential and then loosely by DFT, which in a few left the potential's cell as it was.", "In our tests the cohesive energies of 22 transition metals missed by 0.4 eV per atom on average, and a compound carries its elements' errors in proportion.", "A label such as Nb1 counts that element's sites, in the structure's order.", "The formation energy is relative to bcc Rb, bcc Nb, O₂ molecules and Cl₂ molecules.", "The gap in r²SCAN is typically 20 to 30% too narrow, by our tests."], "values": {"formation_energy_eV_per_atom": -2.33, "energy_above_hull_meV_per_atom": 0, "cohesive_energy_eV_per_atom": 4.92, "band_gap_eV": 2.84, "gap_is_direct": true, "least_direct_gap_eV": 2.84, "density_g_per_cm3": 3.28, "volume_Å3_per_atom": 23.13, "magnetic_order": "none", "dimensions_of_bonding": 3, "is_polar": false, "nearest_neighbours_Å": {"Nb–O": 1.78, "Nb–Cl": 2.4, "Rb–Cl": 3.31}, "neighbours": {"Rb": "10 Cl at 3.31 to 3.95 Å", "Nb1": "4 O (2 at 1.85 and 2 at 2.12 Å, the nearest two 97° apart) and 2 Cl at 2.40 Å [NbO₄Cl₂ octahedron, uneven bonds, angles 84 to 97°]", "Nb2": "3 O (1 at 1.78, 1 at 1.91 and 1 at 1.98 Å) and 3 Cl (1 at 2.41, 1 at 2.43 and 1 at 2.71 Å) [NbO₃Cl₃ octahedron, uneven bonds, angles 75 to 103°]", "O1 and O3": "2 Nb at 1.85 to 1.98 Å (165 to 180° apart)", "O2": "2 Nb at 1.78 and 2.12 Å (154° apart)", "Cl1": "2 Nb at 2.71 Å (133° apart) and 2 Rb at 3.41 Å", "Cl2, Cl3 and Cl4": "1 Nb at 2.40 to 2.43 Å and 3 Rb at 3.31 to 3.95 Å"}, "shortest_distances_of_other_pairs_Å": {"Nb–Nb": 3.79, "Rb–O": 4.09}, "lowest_mixture_of_other_formulas": [{"formula": "RbNbOCl4", "space_group": "C2", "share_of_atoms": 0.618, "formation_energy_eV_per_atom": -2.06, "structure_is_from": "OQMD"}, {"formula": "Nb3O7Cl", "space_group": "Pnma", "share_of_atoms": 0.324, "formation_energy_eV_per_atom": -2.758, "structure_is_from": "the Materials Project"}, {"formula": "RbCl", "space_group": "Fm-3m", "share_of_atoms": 0.059, "formation_energy_eV_per_atom": -2.225, "structure_is_from": "the Materials Project"}], "energy_above_that_mixture_meV_per_atom": -35}, "structure": {"cell": {"a": 17.06, "b": 8.87, "c": 11.129, "beta": 110.92}, "sites": [["Rb", "8f", 0.2005, 0.0429, 0.356], ["Nb", "4e", 0, 0.465, 0.25], ["Nb", "8f", 0.0025, 0.2122, 0.9749], ["O", "4a", 0, 0, 0], ["O", "8f", 0.0012, 0.2873, 0.1229], ["O", "8f", 0.0009, 0.3976, 0.875], ["Cl", "4e", 0, 0.909, 0.25], ["Cl", "8f", 0.1499, 0.21, 0.6219], ["Cl", "8f", 0.1497, 0.4336, 0.3315], ["Cl", "8f", 0.1536, 0.2112, 0.0442]], "relaxed_in": "r²SCAN", "before_relaxation": {"source": "a calculated one from the Materials Project", "space_group": "C2/c", "cell": {"a": 17.283, "b": 9.037, "c": 11.324, "beta": 111.16}, "sites": [["Rb", "8f", 0.2023, 0.04, 0.3561], ["Nb", "4e", 0, 0.4653, 0.25], ["Nb", "8f", 0.0025, 0.2114, 0.9736], ["O", "4a", 0, 0, 0], ["O", "8f", 0.0013, 0.2878, 0.1209], ["O", "8f", 0.0015, 0.3976, 0.8744], ["Cl", "4e", 0, 0.907, 0.25], ["Cl", "8f", 0.1492, 0.2109, 0.625], ["Cl", "8f", 0.1487, 0.4295, 0.3309], ["Cl", "8f", 0.153, 0.2096, 0.0422]]}}, "notes_on_the_results": {"notes": ["Through its 4 O and 2 Cl, Nb1 shares corners with 4 Nb (Nb–O–Nb 154 to 165°). Through its 3 O and 3 Cl, Nb2 shares corners with 4 Nb (Nb–O/Cl–Nb 133 to 180°). That count leaves out Rb.", "No other structure of this formula was found to lie lower.", "The relaxed crystal is itself among the listed phases, one from the Materials Project, and the Materials Project or the COD lists a sample in its space group.", "No moments survive from a start with parallel spins.", "The band gap is direct, at Γ."]}, "run_times": {"relaxation_and_ground_state": ["The learned potential PET-MAD, first guess at the structure, which DFT may not use (34 atoms): 19 s on 4 vCPUs (AMD EPYC).", "r²SCAN single point, 2 runs (34 atoms): 14 s (15 k-points, spin-polarised) and 15 s (60 k-points) on 16 vCPUs (AMD EPYC).", "r²SCAN relaxation (34 atoms, 15 k-points, 6 steps): 18 s on 16 vCPUs (AMD EPYC).", "r²SCAN single point with band energies, 2 runs (34 atoms, 15 k-points): 15 s (bands at 20 k-points) and 24 s (bands at 51 k-points) on 16 vCPUs (AMD EPYC).", "Together these used 24 vCPU-minutes."]}}